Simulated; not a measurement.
{"formula": "Y6SeO12", "space_group": "R-3", "property": "point defect", "of": {"defect": "interstitial O"}, "method": {"name": "HSE06 supercell at one k-point, with the atoms held where r²SCAN left them after a search in PBEsol, and corrected for its size", "program": "VASP 6.6.1, with our DFT code for the band gap and the permittivities, and pydefect 0.10.1 for the correction"}, "notes": ["Charges from +2 to −2 were calculated, in a supercell of 76 atoms whose images lie 9.7 Å apart. There, at one mean-value k-point, away from Γ, VASP relaxed 20 defect structures with PBEsol, and then, with r²SCAN, the best at each charge that the defect held. A relaxation stops, often at its first step in the second functional, once it is predicted to gain under 4 meV more in the first or 8 meV in the second, and that gain is counted. One that runs out of steps may have up to 50 meV left. The size correction (after Kumagai and Oba) uses a static permittivity of 14.3 to 15.6 by axis.", "Each charge's spin was chosen at a k-point that splits degenerate levels, and in PBEsol unless another came close there, so a higher one may be the true one. Only its likeliest places were calculated, so a lower one may have been missed. Only the nearest neighbours are listed, so longer bonds may be left out.", "The remaining notes are on the crystal's structure and ground state.", "The gap in r²SCAN is typically 20 to 30% too narrow, by our tests."], "caution": "Some of these results are doubtful; see the notes after them.", "structure": {"cell": {"a": 9.664, "c": 9.29}, "sites": [["Y", "18f", 0.045, 0.2554, 0.6456], ["Se", "3a", 0, 0, 0], ["O", "18f", 0.0337, 0.2266, 0.4033], ["O", "18f", 0.0436, 0.1772, 0.8925]], "relaxed_in": "r²SCAN", "starting_structure": "a guess, made by putting other elements into another crystal's structure, and relaxing or resizing it with learned potentials"}, "values": {"host_band_gap_eV": 3.92, "stable_charges": [1, 0, -2], "transition_levels": [{"charges": "+1/0", "above_valence_band_eV": 0.62, "below_conduction_band_eV": 3.29}, {"charges": "0/-2", "above_valence_band_eV": 2.22, "below_conduction_band_eV": 1.7}]}, "ground_state": {"method": "r²SCAN", "program": "our DFT code", "energy_above_hull_meV_per_atom": 8, "magnetic_order": "none"}, "notes_on_the_results": {"notes": ["VASP then ran HSE06 on four of the defect's structures and on the perfect cell, with the atoms held. Those are the states that were stable in r²SCAN or might become so, and the hybrid hasn't tested any other charge. The valence-band top is the perfect cell's highest level, moved by r²SCAN's step from its k-point to the true top, and the gap of 3.9 eV is HSE06's by our DFT code.", "As the Fermi level rises through the gap, the defect's charge goes from +1 to 0, then −2. (+1/0) lies 0.62 eV above the valence-band top and 3.29 eV below the conduction-band bottom. (0/−2) lies 2.22 eV above the valence-band top and 1.70 eV below the conduction-band bottom. It takes more than one electron at once (negative U), and there the charge −1 lies 0.28 eV higher.", "Counting from the valence-band top, the study from r²SCAN's energies, in the same gap, has (+1/0) at 0.96 eV; (0/−2) at 2.15 eV.", "At a charge of −2, it has 3 Y at 2.07 Å. At a charge of 0, it has 1 O at 1.49 Å. At a charge of +1, with one unpaired electron and 49% of the atoms' spin on one O, it has 1 O at 1.42 Å.", "At a charge of +1, HSE06 leaves a force of 2.6 eV/Å, net of any in the perfect cell, on an atom, so that state might gain up to some tenths of an eV by relaxing.", "HSE06 often makes so wide a gap too narrow, by a few tenths of an eV or, in the widest, by over 2 eV, so levels may lie further from one edge or both than is given, and one just inside the true gap may be missed."], "on_the_method": {"known_error": "This sort of defect wasn't checked systematically, but donors' levels deeper than 0.1 eV were 0.3 eV from measured ones on average, and anion vacancies' 0.5 eV."}}, "run_times": {"this_property": ["Our DFT code, r²SCAN single point (19 atoms, 54 k-points): 7 s on 4 vCPUs (Intel Xeon).", "Our DFT code, HSE06 single point with band energies (19 atoms, 54 k-points, bands at 1 k-point): 68 s on 16 vCPUs (Intel Xeon).", "Our DFT code, r²SCAN single point with band energies (19 atoms, 100 k-points, bands at 4 k-points): 12 s on 4 vCPUs (Intel Xeon).", "Our DFT code, r²SCAN DFPT Γ-point phonons, permittivity and Born charges with their ground state (19 atoms, 81 k-points, further k-points of its own for the field's response): 54 s on 16 vCPUs (AMD EPYC).", "pydefect, finite-size charge corrections, 20 runs: 2 to 5 s each on 4 vCPUs, summing to 68 s.", "Its runs, timed or not, include those on the perfect crystal, and the semilocal search for the defect's structures."]}}